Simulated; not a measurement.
{"formula": "Pt2AuIn", "space_group": "I4/mmm", "property": "Mössbauer parameters", "of": {"nucleus": "197Au"}, "method": {"name": "r²SCAN", "program": "dft", "known_error": "Those of linear gold(I) were 11 to 38% too small, and those of square-planar gold(III) up to 1.9 mm/s off, most of all where the measured one is near zero."}, "notes": ["Spin–orbit coupling is left out, which can move the gradients at and beside Pt, Au and In. In our tests it moved some heavy elements' by next to nothing, and Bi's in Bi₂Se₃ by over half."], "structure": {"cell": {"a": 4.168, "c": 7.751}, "sites": [["Pt", "4d", 0, 0.5, 0.25], ["Au", "2a", 0, 0, 0], ["In", "2b", 0, 0, 0.5]], "relaxed_in": "r²SCAN", "starting_structure": "a calculated one from the Alexandria database"}, "values": {"sites": {"Au": {"isomer_shift_mm_per_s": null, "quadrupole_splitting_mm_per_s": -1.25, "Vzz_1e21_V_per_m2": -11.8, "asymmetry": 0, "Vzz_axis": "along c"}}}, "ground_state": {"method": "r²SCAN", "program": "dft", "energy_above_hull_meV_per_atom": 40, "magnetic_order": "none"}, "notes_on_the_results": {"notes": ["The parameters are for atoms at rest. Velocities are for the γ ray of 77.3 keV. The splitting has the sign of eQVzz, for the ground level's tabulated quadrupole moment Q of +547 mb (Stone, IAEA, INDC(NDS)-0833, 2021).", "At Au the isomer shift comes out as +0.11 mm/s.", "By Löwdin's projections in the DFT code, Au's d orbitals hold 9.68 electrons, and dxy + dx²−y² − (dxz + dyz)/2 − dz² is −0.01, with z along the axis of Vzz. These counts move charge from anions to cations, so they compare only between sites with like neighbours, and to about 0.03 electron. A positive imbalance makes Vzz more positive, but uneven p orbitals, which aren't counted, often outweigh it.", "The isomer shift is against a source in Pt, from the density at the nucleus by a straight line that is fitted to the measured shifts of 12 sites. It misses those by nearly a fifth of their range, so the shift isn't given as a value.", "The remaining notes are on the crystal's structure and ground state.", "Another structure of this formula, one built by analogy with a form of Pt₂CuIn, in space group P4/mmm, lies 28 meV per atom below the crystal."]}, "run_times": {"this_property": ["r²SCAN single point with electric field gradients (4 atoms, 16,000 k-points): 43 s on 4 vCPUs (Intel Xeon).", "r²SCAN single point with electric field gradients on a coarser k-mesh as a check (4 atoms, 6,400 k-points): 28 s on 4 vCPUs (Intel Xeon).", "r²SCAN single point (4 atoms, 3,456 k-points): 23 s on 4 vCPUs (AMD EPYC).", "Together these used 6.3 vCPU-minutes."]}}